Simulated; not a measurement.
{"series": "Core levels after adsorption of the compounds MCl4 on fluorinated monoclinic HfO₂(001), with 7.6 bridging F per nm²", "what_changes": "the central atom M", "about": "These values are gathered from the members' own records, and the series may have further members that aren't given here. A pair of members is compared in the methods that have both. The methods disagree on it if two put it in opposite orders, each by more than any stated margin, and it's otherwise too close to tell if one is within that margin. Signs are counted likewise. A percentage is null where the mean size is within the margin. Agreement between methods doesn't show that they're right.", "quantities": [{"quantity": "shift of the named atom's line from the free molecule's, in eV", "methods_and_checks": ["Plane-wave PAW DFT in VASP 6.6.1, as the difference of total energies with and without a core hole, corrected on a surface for the hole's periodic images. Each functional takes the same structure, which r²SCAN+rVV10 in our DFT code relaxed, mostly from a learned potential's proposal. Each element's binding energies are tied to one measured line, so the functionals' agreement on their size shows little, and it's their changes between members that test them. The runs have a frozen core, and on our test molecules r²SCAN's 2p shifts of Al, Si, P and S were on average 6 to 7% larger than all-electron PySCF's, by up to 0.6 eV, and some metals' were off by as large a share or more. A small shift whose initial- and final-state parts nearly cancel can be off by a larger one. A member with unlike atoms of an element gives the sort that its note names. Unless the quantity names an element, that atom can be of another element from one member to the next, as the one that binds comes first. Outside metals each face has its own zero, its vacuum level, so a change of binding energy between faces includes that of their potentials, and spectra wouldn't show it as it stands. Members can differ in their site and coverage, and their own records have the known errors."], "members": [{"member": "TiCl4", "note": "2p3/2 of Ti in TiCl4, bonded to 4 Cl, and to O of the surface; counted from free TiCl4's Ti bonded to 4 Cl; its own record has a doubt; its sort is unchecked against measurements. Its energy was slow to settle, probably as electrons drifted into a level that the hole pulls down, so every functional's value may include some or all of that transfer.", "HSE06": -0.83, "PBEsol": -1.02}, {"member": "ZrCl4", "note": "3d5/2 of Zr in ZrCl4, bonded to 4 Cl, and to O and F of the surface; counted from free ZrCl4's Zr bonded to 4 Cl; its sort is unchecked against measurements", "r²SCAN": -1.12, "HSE06": -1.06, "PBEsol": -1.16}, {"member": "HfCl4", "note": "4f7/2 of Hf in HfCl4, bonded to 4 Cl, and to O and F of the surface; counted from free HfCl4's Hf bonded to 4 Cl; its sort is unchecked against measurements", "r²SCAN": -1.23, "HSE06": -1.19, "PBEsol": -1.29}]}, {"quantity": "Cl 2p3/2 binding energy from the clean face's vacuum level, in eV", "methods_and_checks": ["Plane-wave PAW DFT in VASP 6.6.1, as the difference of total energies with and without a core hole, corrected on a surface for the hole's periodic images. Each functional takes the same structure, which r²SCAN+rVV10 in our DFT code relaxed, mostly from a learned potential's proposal. Each element's binding energies are tied to one measured line, so the functionals' agreement on their size shows little, and it's their changes between members that test them. The runs have a frozen core, and on our test molecules r²SCAN's 2p shifts of Al, Si, P and S were on average 6 to 7% larger than all-electron PySCF's, by up to 0.6 eV, and some metals' were off by as large a share or more. A small shift whose initial- and final-state parts nearly cancel can be off by a larger one. A member with unlike atoms of an element gives the sort that its note names. Unless the quantity names an element, that atom can be of another element from one member to the next, as the one that binds comes first. Outside metals each face has its own zero, its vacuum level, so a change of binding energy between faces includes that of their potentials, and spectra wouldn't show it as it stands. Members can differ in their site and coverage, and their own records have the known errors."], "members": [{"member": "TiCl4", "note": "2p3/2 of Cl in TiCl4, bonded to Ti, and to Hf of the surface; its sort is unchecked against measurements", "r²SCAN": 204.58, "HSE06": 204.66, "PBEsol": 204.57}, {"member": "ZrCl4", "note": "2p3/2 of Cl in ZrCl4, bonded to Zr, and to Hf of the surface; its sort is unchecked against measurements", "r²SCAN": 204.68, "HSE06": 204.75, "PBEsol": 204.68}, {"member": "HfCl4", "note": "2p3/2 of Cl in HfCl4, bonded to Hf, and to Hf of the surface; its sort is unchecked against measurements", "r²SCAN": 204.74, "HSE06": 204.8, "PBEsol": 204.73}], "agreement": {"margin": 0.1, "all methods": {"on_each_member's_sign": {"agree": 3, "disagree": 0}, "on_each_pair's_order": {"agree": 1, "disagree": 0, "too_close_to_tell": 2}}, "HSE06 against r²SCAN": {"on_each_member's_sign": {"agree": 3, "disagree": 0}, "on_each_pair's_order": {"agree": 1, "disagree": 0, "too_close_to_tell": 2}, "mean_difference": 0.07, "mean_absolute_difference_as_percent_of_the_mean_size": 0.0, "mean_absolute_difference_in_changes_between_members_as_percent_of_their_mean_size": 12.5}, "PBEsol against r²SCAN": {"on_each_member's_sign": {"agree": 3, "disagree": 0}, "on_each_pair's_order": {"agree": 1, "disagree": 0, "too_close_to_tell": 2}, "mean_difference": -0.00667, "mean_absolute_difference_as_percent_of_the_mean_size": 0.0, "mean_absolute_difference_in_changes_between_members_as_percent_of_their_mean_size": 6.3}}}, {"quantity": "shift from the substrate's own line, of a surface atom that the species has changed, in eV", "methods_and_checks": ["Plane-wave PAW DFT in VASP 6.6.1, as the difference of total energies with and without a core hole, corrected on a surface for the hole's periodic images. Each functional takes the same structure, which r²SCAN+rVV10 in our DFT code relaxed, mostly from a learned potential's proposal. Each element's binding energies are tied to one measured line, so the functionals' agreement on their size shows little, and it's their changes between members that test them. The runs have a frozen core, and on our test molecules r²SCAN's 2p shifts of Al, Si, P and S were on average 6 to 7% larger than all-electron PySCF's, by up to 0.6 eV, and some metals' were off by as large a share or more. A small shift whose initial- and final-state parts nearly cancel can be off by a larger one. A member with unlike atoms of an element gives the sort that its note names. Unless the quantity names an element, that atom can be of another element from one member to the next, as the one that binds comes first. Outside metals each face has its own zero, its vacuum level, so a change of binding energy between faces includes that of their potentials, and spectra wouldn't show it as it stands. Members can differ in their site and coverage, and their own records have the known errors."], "members": [{"member": "TiCl4", "note": "4f7/2 of surface Hf bonded to 4 O and 2 F, and to Cl of the species; the mean of 1 at 0.06 and 1 at 0.50 in r²SCAN; its sort is unchecked against measurements", "r²SCAN": 0.28, "HSE06": 0.3, "PBEsol": 0.26}, {"member": "ZrCl4", "note": "4f7/2 of surface Hf bonded to 4 O and 2 F, and to Cl of the species; the mean of 1 at 0.05 and 1 at 0.45 in r²SCAN; its sort is unchecked against measurements", "r²SCAN": 0.25, "HSE06": 0.27, "PBEsol": 0.23}, {"member": "HfCl4", "note": "4f7/2 of surface Hf bonded to 4 O and 2 F, and to Cl of the species; the mean of 1 at 0.05 and 1 at 0.46 in r²SCAN; its sort is unchecked against measurements", "r²SCAN": 0.26, "HSE06": 0.27, "PBEsol": 0.23}], "agreement": {"margin": 0.1, "all methods": {"on_each_member's_sign": {"agree": 3, "disagree": 0}, "on_each_pair's_order": {"agree": 0, "disagree": 0, "too_close_to_tell": 3}}, "HSE06 against r²SCAN": {"on_each_member's_sign": {"agree": 3, "disagree": 0}, "on_each_pair's_order": {"agree": 0, "disagree": 0, "too_close_to_tell": 3}, "mean_difference": 0.0167, "mean_absolute_difference_as_percent_of_the_mean_size": 6.3, "mean_absolute_difference_in_changes_between_members_as_percent_of_their_mean_size": null}, "PBEsol against r²SCAN": {"on_each_member's_sign": {"agree": 3, "disagree": 0}, "on_each_pair's_order": {"agree": 0, "disagree": 0, "too_close_to_tell": 3}, "mean_difference": -0.0233, "mean_absolute_difference_as_percent_of_the_mean_size": 8.9, "mean_absolute_difference_in_changes_between_members_as_percent_of_their_mean_size": null}}}]}